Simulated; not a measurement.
{"formula": "SrAu2S2", "space_group": "I4_1/amd", "property": "refractive index and optical absorption", "method": {"name": "r²SCAN+rVV10 by independent particles, moved to HSE06's gap, without excitons, local fields, phonons or spin–orbit coupling", "program": "dft", "known_error": "In our tests on 54 crystals with direct gaps over 1.2 eV, it missed the refractive index measured below the gap by 3% on average, while Abbe numbers were about a quarter too high, and absorption near the edge was often only half the measured."}, "notes": ["If p, d or f levels of Au form a band edge, spin–orbit coupling mixes them, which can shrink the spread between polarisations.", "The onsets share the error of HSE06's gap. In our tests on 150 semiconductors to which it gave 1 to 4 eV, HSE06 missed the measured gap by 0.3 eV on average, and was up to about 1 eV too narrow in ionic ones.", "The remaining notes are on the crystal's structure and ground state.", "The gap in r²SCAN+rVV10 is typically 20 to 30% too narrow, by our tests.", "With spin–orbit coupling a gap in r²SCAN+rVV10 is usually too narrow, so it needn't be nearer the real one than the gap without."], "caution": "Some of these results are doubtful; see the notes after them.", "values": {"refractive_index_at_long_wavelengths": 2.58, "electronic_permittivity": 6.65, "refractive_index_at_589_nm": 2.81, "refractive_index_at_589_nm_by_polarisation": {"across c": 2.81, "along c": 2.82}, "birefringence_at_long_wavelengths": 0.043, "birefringence_at_589_nm": 0.005, "abbe_number": null, "onset_of_direct_absorption_at_1_per_μm_eV": 2.46, "onset_above_band_gap_eV": 0.04, "onset_of_direct_absorption_at_10_per_μm_eV": 2.89, "direct_absorption_at_589_nm_per_μm": 0, "efficiency_of_an_ideal_solar_cell_0.5_μm_thick_by_direct_absorption_percent": 13.1}, "structure": {"origin_choice": 2, "cell": {"a": 6.139, "c": 12.59}, "sites": [["Sr", "4a", 0, 0.75, 0.125], ["Au", "8d", 0, 0, 0.5], ["S", "8e", 0, 0.25, 0.1123]], "relaxed_in": "r²SCAN+rVV10", "starting_structure": "a calculated one, made by putting other elements into a structure from the Materials Project or the Crystallography Open Database and relaxing it with the learned potential PET-OMat"}, "ground_state": {"method": "r²SCAN+rVV10", "program": "dft", "energy_above_hull_meV_per_atom": 6, "magnetic_order": "none"}, "notes_on_the_results": {"notes": ["Every transition is moved up by 0.45 eV, which makes the least direct gap 2.42 eV, as in HSE06. That is also its band gap.", "The transition across r²SCAN+rVV10's least direct gap, at Γ, is allowed: its Kane energy 2|p|²/m is 6.29 eV, as a mean over polarisations (9.4 across c and 0.00 along c). That is summed over the 2 transitions within about 0.03 eV of the lowest.", "Some polarisation reaches 1 per μm at 2.44 eV, and at 2.54 eV all of them do, a spread of 0.10 eV. By axis, it is first reached at 2.44 eV across c and 2.54 eV along c.", "Up to 9 eV, the mean ε₂, smoothed, has a peak of 12 at 4.9 eV.", "The mean index rises by 0.3377 from 656 to 486 nm, for an Abbe number of 5.4, which doesn't count, since the crystal absorbs at or near those wavelengths.", "Sunlight (AM1.5G) offers 7.2 mA/cm² above the band gap of 2.42 eV, of which a film 500 nm thick on a mirror, with no reflection at its front, absorbs 6.7. With only the radiative loss of a perfect absorber with that gap, a film's efficiency would be 13.1%.", "Spin–orbit coupling, which is left out, narrows the least direct gap by 0.27 eV, and may move the onsets by as much."]}, "run_times": {"this_property": ["HSE06 single point with band energies (10 atoms, 75 k-points, bands at 3 k-points): 27 s on 16 vCPUs (AMD EPYC).", "r²SCAN+rVV10 single point with independent-particle optics, 2 runs (10 atoms, 75 k-points): 20 s (1 k-point for the optics, 28 empty bands) and 1.9 min (55 empty bands) on 4 vCPUs (AMD EPYC).", "Together these used 16 vCPU-minutes."]}}